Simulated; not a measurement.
{"formula": "K5NaBr6", "space_group": "C2/m", "property": "Bader charges", "method": {"name": "r²SCAN+rVV10, with Bader's analysis of the density", "program": "our DFT code", "known_error": "In our tests on over 100 crystals, our DFT code's and VASP's mean charges of an element differed by 0.01 e in the median, and by about 0.3 e at most, in perchlorates, where our DFT code's match a calculation with all the electrons."}, "notes": ["A Bader charge is not an oxidation state: in a salt it's usually smaller, and in an alloy it also counts how the atoms share the space.", "Our own script averages the atoms' charges, and gives any maximum of the density on a bond between two like atoms of a non-metal or metalloid to those atoms.", "The remaining notes are on the crystal's structure and ground state.", "The gap of a halide in r²SCAN+rVV10 is typically 25 to 35% too narrow, by our tests."], "structure": {"cell": {"a": 7.892, "b": 13.662, "c": 7.883, "beta": 109.54}, "sites": [["K", "2a", 0, 0, 0], ["K", "4g", 0, 0.3297, 0], ["K", "4h", 0, 0.1659, 0.5], ["Na", "2d", 0, 0.5, 0.5], ["Br", "4i", 0.2637, 0, 0.7411], ["Br", "8j", 0.2388, 0.341, 0.7402]], "relaxed_in": "r²SCAN+rVV10", "starting_structure": "a calculated one from the Alexandria database"}, "values": {"mean_charges_e": {"K": 0.83, "Na": 0.89, "Br": -0.84}, "mean_basin_volumes_Å3": {"K": 21.6, "Na": 10.5, "Br": 46.9}}, "ground_state": {"method": "r²SCAN+rVV10", "program": "our DFT code", "energy_above_hull_meV_per_atom": 11, "magnetic_order": "none"}, "run_times": {"this_property": ["Our DFT code, r²SCAN+rVV10 single point with Bader charges (12 atoms, 96 k-points): 10 s on 16 vCPUs (Intel Xeon)."]}}